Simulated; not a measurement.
{"formula": "Bi2Si2O7", "space_group": "C2/m", "property": "band gap", "method": {"name": "HSE06, without phonons or spin–orbit coupling, but for the values that name the coupling", "program": "dft", "known_error": "In our tests on 56 compounds of Tl, Pb or Bi, HSE06 without spin–orbit coupling missed the measured gap by 0.5 eV on average, and was usually too wide."}, "notes": ["HSE06's band edges were sought on its k-mesh, at points where the ground state's bands lie at or near their edges, and where its own levels pointed to a narrower gap. So a place that symmetry doesn't fix is usually taken from those bands, and is only rough.", "The change that spin–orbit coupling makes to the gap is from HSE06 made self-consistent with it.", "In our tests on 16 gaps under 4 eV, HSE06 with the coupling was 0.2 eV narrower than measured on average, and it can be 1 eV narrower in an ionic crystal.", "Coordinates of k are in the reciprocal axes of the conventional cell."], "structure": {"cell": {"a": 7.093, "b": 9.271, "c": 4.714, "beta": 99.98}, "sites": [["Bi", "4g", 0, 0.3061, 0], ["Si", "4i", 0.2185, 0, 0.4286], ["O", "2c", 0, 0, 0.5], ["O", "4i", 0.3691, 0, 0.7356], ["O", "8j", 0.2504, 0.1456, 0.2511]], "relaxed_in": "r²SCAN", "starting_structure": "a calculated one, made by putting other elements into a structure from the Materials Project or the Crystallography Open Database and relaxing it with the learned potential PET-OMat"}, "values": {"band_gap_eV": 3.48, "gap_type": "indirect", "valence_top_at": "near k = (0.22, 0, 0.33)", "conduction_bottom_at": "zone-boundary point k = (0, 0, 0.5)", "least_direct_gap_eV": 3.54, "least_direct_gap_at": "zone-boundary point k = (0, 0, 0.5)", "band_gap_with_spin_orbit_eV": 3.0, "least_direct_gap_with_spin_orbit_eV": 3.05}, "ground_state": {"method": "r²SCAN", "program": "dft", "energy_above_hull_meV_per_atom": 53, "band_gap_eV": 2.74, "band_gap_with_spin_orbit_eV": 2.28, "magnetic_order": "none"}, "notes_on_the_results": {"notes": ["At their nearest, the two edges' k-points lie 0.27 Å⁻¹ apart."]}, "run_times": {"this_property": ["HSE06 single point with band energies, 2 runs (11 atoms, bands at 2 k-points): 27 s (24 k-points) and 57 s (75 k-points) on 16 vCPUs (AMD EPYC).", "HSE06+SOC single point with band energies (11 atoms, 24 k-points, bands at 2 k-points): 2.0 min on 16 vCPUs (AMD EPYC).", "Together these used 54 vCPU-minutes."]}}